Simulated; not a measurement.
{"formula": "Ta2Mn3Ge", "space_group": "P6_3/mmc", "property": "altermagnetism and spin splitting", "method": {"name": "r²SCAN", "program": "dft", "known_error": "Its classing of a given order agreed with a second analysis for all 137 antiferromagnets in our tests, so it is as sure as the calculated order and structure."}, "notes": ["The values leave out spin–orbit coupling.", "The remaining notes are on the crystal's structure and ground state.", "r²SCAN can give a metal moments that are too large, or that the real one lacks, and can choose the wrong order."], "values": {"is_altermagnet": false, "largest_spin_moment_within_a_sphere_μB": 2.18, "best_other_order_less_best_altermagnet_meV_per_magnetic_atom": -13}, "structure": {"cell": {"a": 4.943, "c": 7.903}, "sites": [["Ta", "4f", "1/3", "2/3", 0.0651], ["Mn", "6h", 0.8279, 0.6558, 0.25], ["Ge", "2a", 0, 0, 0]], "relaxed_in": "r²SCAN", "starting_structure": "a calculated one, made by putting other elements into a structure from the Materials Project or the Crystallography Open Database and relaxing it with the learned potential PET-OMat"}, "ground_state": {"method": "r²SCAN", "program": "dft", "energy_above_hull_meV_per_atom": 0, "magnetic_order": "antiferromagnetic"}, "notes_on_the_results": {"notes": ["In the calculated order, spins are parallel out to 2.55 Å, and opposed in all of the Mn–Mn pairs at 4.22 Å and in none at 4.28 Å. The real crystal's pattern can be another.", "It isn't an altermagnet, since an inversion takes one spin's atoms to the other's, which makes the two spins' bands the same at every k-point. Of the orders that were searched, the best altermagnet lies 13 meV per Mn higher."]}}